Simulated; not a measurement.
{"material": "amorphous SiO₂/largely crystalline HfO₂ with an oxide layer of 50% V and 50% W", "family": "dipole layers between amorphous silica and largely crystalline hafnia", "design": {"dopant": "V", "codopant": "W", "share": 50}, "added_cations_1e14_per_cm2": {"V": 3.63, "W": 3.63}, "method": "Learned potentials made this structure. NEP89 quenched the two films, and PET-MAD relaxed them, and then, with every mass set to 25 u, melted the middle of the stack at 5000 K, held it at 3200 K for 4.5 ps, cooled it to 1400 K in 9 ps and then to 100 K, and relaxed it. r²SCAN at 500 eV (PAW, Γ point, dipole correction) then relaxed it for up to 12 steps, towards 0.12 eV/Å. Atoms tagged 0 stayed where the potentials put them, and those tagged 2 moved as one body. The undoped stacks' and crystalline oxides' values were calculated beforehand in the DFT code, with the same PAW files. A threshold shift is the vacuum step of a blank, which is the same stack with a layer of HfO₂, less this stack's. Each film's order is measured by the strongest Bragg peak of its outermost 12 cations, which is 1 in a perfect crystal. With only that many atoms, even a glass has a sizeable peak by chance. They are mostly atoms that are held during the melt, so either film can be less ordered nearer the layer. A cell counts only if a chain of bonds to oxygen joins the silica to the hafnia. By our own rule, a bond is within 1.25 times the sum of two covalent radii, or 3.1 Å for Ag, Cd, Hg, Tl, Pb, Bi and Po. This test wasn't applied to the blank's cells, or to those of the check against measurements.", "check_against_measurements": "This method missed its check: for six elements, differences between mean shifts were 0.32 V off, where 0.25 was allowed and predicting no change gives 0.44. That supports a large change's direction, and not its size. The other quantities are unchecked. No measured shift was compared for V. No measured shift was compared for W.", "limits": "There is no silicon channel, gate metal or fixed charge, and the layer was put at the interface by hand. The potentials have no explicit long-range electrostatics. PET-MAD's energies favour large dipoles more than r²SCAN's do, so it probably exaggerates differences between layers. The slab's free faces can set its gap. The melt's height is fixed by an assumed volume for each oxide, which the added thickness mostly repeats.", "zero_of_the_shifts": "The blank only adds HfO₂ to HfO₂, which should shift nothing, yet its vacuum step lies 0.26 ± 0.05 V from that of the stack with no layer, for an unknown cause. So the zero of these shifts is unsure by about that much, and those from the blank were mostly more negative than the measured ones. This layer's mean shift is negative from the blank and positive from the stack with no layer, so the calculation doesn't show which way it moves a threshold.", "threshold_shift_of_all_cells_V": {"mean": -0.227, "standard_error": 0.069, "cells": 107, "mean_from_the_stack_with_no_layer": 0.031}, "r2SCAN": {"vacuum_step_hafnia_less_silica_eV": -0.899, "slab_gap_eV": 2.15, "highest_filled_state_shares": {"Si": 0.0, "O": 0.95, "Hf": 0.05, "V": 0.0, "W": 0.0}, "lowest_empty_state_shares": {"Si": 0.01, "O": 0.3, "Hf": 0.01, "V": 0.52, "W": 0.17}, "threshold_shift_V": 0.278, "largest_force_left_eV_per_angstrom": 0.112, "dopants": {"V": {"effective_coordination_number": 3.51, "oxygen_bond_angstrom": 1.701, "share_of_its_oxygens_on_Si": 0.25, "share_of_its_oxygens_on_Hf": 0.44}, "W": {"effective_coordination_number": 4.65, "oxygen_bond_angstrom": 1.837, "share_of_its_oxygens_on_Si": 0.06, "share_of_its_oxygens_on_Hf": 0.67}}, "strongest_Bragg_peak_of_the_outermost": {"Hf": 1.0, "Si": 0.55}, "fewest_bonds_to_cut_to_part_the_films": 5, "Si_O_Si_bridges": 44, "oxygens_on_one_Si": 8, "O_O_bonds": 0}, "structure_from_the_learned_potentials": {"cell_angstrom": [10.5, 10.5, 31.0], "elements": "Si O O Si Si O O O O Si O O O Si O Si O Si O O O O Si O Si Si Si Si O O Si O O O Si Si Si Si O O O O Si O O O Si O O O O O O O O Si O O O O O O O O O Si O Si O Si O Si O O O Hf O O Hf O Hf Hf Hf O O Hf Hf O Hf O O O Hf O Hf O O O O O Hf Hf O O Hf O Hf O O O O O O Hf Hf O O Hf O O O O O Hf O Hf O O O Hf O Hf O O O Hf Hf O O Hf O O O O V O O O O O W W O V O O O O O O W O O V O W O O O O O V O O", "tags": "011110101110101011011100011100110011010010000101001111111101111000100001212211212121211222211211112122212211112111122122121122222212211212112121111111111111111111111111111111", "positions_angstrom": [[6.169, 8.598, 8.751], [5.905, 8.805, 15.847], [9.818, 3.151, 10.07], [9.403, 10.109, 11.349], [7.288, 5.466, 11.428], [3.147, 6.063, 6.992], [6.351, 9.435, 13.413], [7.966, 6.501, 6.249], [5.341, 8.074, 10.075], [4.86, 7.152, 11.327], [1.94, 10.486, 18.54], [3.481, 0.656, 8.412], [6.649, 3.979, 11.626], [1.668, 5.991, 7.682], [8.431, 0.01, 12.567], [1.436, 3.488, 6.383], [2.256, 9.637, 13.419], [1.671, 0.46, 12.704], [7.749, 8.847, 8.943], [7.994, 2.272, 17.04], [5.04, 1.206, 10.419], [1.722, 7.585, 11.639], [9.06, 3.06, 6.729], [9.16, 4.525, 7.373], [2.323, 1.757, 8.6], [10.138, 4.189, 11.293], [5.781, 3.154, 12.762], [2.058, 6.274, 10.715], [2.502, 4.258, 5.37], [5.231, 5.897, 5.592], [8.531, 7.655, 9.715], [7.482, 6.5, 10.19], [0.892, 1.212, 9.121], [1.892, 6.64, 9.162], [7.19, 0.348, 13.541], [1.07, 3.243, 13.741], [6.396, 6.218, 6.736], [2.611, 8.167, 12.881], [6.425, 4.864, 7.673], [9.197, 1.808, 7.762], [6.105, 6.414, 12.124], [5.918, 7.503, 7.592], [6.14, 3.351, 7.096], [2.119, 2.193, 7.047], [5.834, 2.175, 8.166], [2.961, 2.755, 9.751], [3.899, 4.96, 6.02], [7.617, 0.601, 15.112], [10.445, 3.09, 5.788], [4.702, 3.563, 6.347], [4.154, 8.142, 12.41], [2.728, 0.95, 11.606], [0.972, 5.076, 10.963], [10.388, 3.289, 12.642], [3.684, 6.054, 10.935], [3.752, 2.021, 10.997], [4.283, 3.008, 12.13], [9.078, 0.581, 10.089], [7.493, 2.953, 6.214], [1.747, 2.31, 16.936], [9.318, 8.516, 10.874], [0.362, 10.486, 11.916], [3.804, 10.129, 20.398], [9.209, 6.753, 8.58], [0.376, 6.528, 6.762], [5.028, 0.92, 8.83], [3.222, 4.393, 15.964], [9.854, 1.72, 9.245], [5.696, 10.062, 8.33], [9.309, 6.097, 7.132], [1.32, 4.409, 7.743], [1.823, 3.874, 16.559], [7.311, 10.028, 23.812], [4.853, 7.526, 19.787], [2.057, 2.292, 25.578], [5.561, 3.664, 24.102], [6.867, 0.378, 20.609], [5.729, 3.958, 18.313], [3.813, 6.247, 25.205], [9.082, 0.28, 18.37], [2.061, 3.662, 24.105], [1.04, 6.806, 18.004], [9.06, 8.914, 24.105], [1.874, 3.442, 21.945], [5.564, 5.102, 25.629], [5.637, 9.456, 19.777], [0.326, 7.302, 21.528], [7.309, 7.502, 23.621], [0.313, 6.249, 25.205], [0.308, 7.501, 23.621], [9.061, 7.543, 25.578], [10.484, 6.264, 13.398], [0.296, 2.185, 21.574], [5.562, 10.352, 25.628], [5.054, 5.107, 15.645], [2.378, 7.834, 19.405], [8.219, 9.089, 16.61], [9.028, 3.442, 21.976], [2.058, 7.542, 25.58], [7.454, 8.45, 19.83], [2.06, 8.913, 24.106], [7.312, 6.248, 25.204], [3.806, 7.501, 23.622], [6.433, 0.138, 17.999], [0.311, 0.999, 25.203], [0.311, 10.026, 23.815], [7.403, 2.068, 21.495], [5.755, 3.245, 21.808], [2.137, 8.614, 21.909], [5.608, 3.917, 14.153], [0.307, 2.25, 23.619], [1.476, 4.787, 17.862], [7.254, 5.722, 20.105], [9.092, 4.733, 20.274], [7.225, 7.236, 21.535], [9.061, 10.352, 25.628], [3.804, 2.25, 23.619], [5.63, 4.574, 20.351], [0.312, 4.778, 23.816], [2.062, 10.351, 25.629], [0.327, 5.979, 19.822], [5.558, 2.294, 25.574], [0.195, 8.868, 20.131], [3.816, 7.018, 21.511], [2.064, 5.1, 25.63], [3.811, 1.0, 25.203], [9.058, 2.294, 25.574], [3.811, 4.777, 23.815], [5.558, 7.543, 25.577], [9.061, 3.664, 24.103], [2.368, 7.134, 14.136], [7.312, 1.0, 25.201], [3.81, 10.026, 23.815], [5.605, 8.622, 21.877], [0.708, 3.888, 15.276], [5.56, 8.914, 24.104], [1.921, 4.475, 20.239], [7.306, 2.253, 23.618], [5.525, 5.99, 21.91], [8.867, 9.834, 20.263], [9.062, 5.102, 25.628], [8.955, 8.669, 21.98], [7.312, 4.779, 23.813], [2.034, 4.524, 13.418], [4.071, 7.524, 18.067], [4.566, 9.096, 17.95], [9.19, 0.931, 21.424], [2.852, 2.744, 19.43], [4.217, 1.428, 17.564], [7.039, 4.739, 16.205], [7.848, 0.309, 17.028], [7.442, 3.85, 17.688], [0.142, 3.357, 19.964], [1.186, 5.878, 14.332], [7.952, 7.327, 14.834], [1.368, 0.56, 21.104], [2.674, 7.299, 17.022], [7.621, 3.195, 19.789], [8.873, 5.141, 11.671], [1.523, 1.693, 13.788], [2.077, 9.679, 20.195], [5.121, 6.721, 14.556], [1.979, 6.075, 21.696], [2.767, 1.595, 18.176], [6.43, 1.674, 13.004], [9.458, 7.861, 15.81], [8.873, 4.818, 18.166], [9.126, 6.176, 21.715], [3.772, 5.27, 20.108], [10.292, 8.995, 14.871], [5.113, 6.42, 17.317], [6.254, 8.043, 14.533], [9.997, 7.959, 17.617], [0.269, 6.409, 15.928]]}, "structure_after_r2SCAN": {"cell_angstrom": [10.5, 10.5, 31.0], "elements": "Si O O Si Si O O O O Si O O O Si O Si O Si O O O O Si O Si Si Si Si O O Si O O O Si Si Si Si O O O O Si O O O Si O O O O O O O O Si O O O O O O O O O Si O Si O Si O Si O O O Hf O O Hf O Hf Hf Hf O O Hf Hf O Hf O O O Hf O Hf O O O O O Hf Hf O O Hf O Hf O O O O O O Hf Hf O O Hf O O O O O Hf O Hf O O O Hf O Hf O O O Hf Hf O O Hf O O O O V O O O O O W W O V O O O O O O W O O V O W O O O O O V O O", "tags": "011110101110101011011100011100110011010010000101001111111101111000100001212211212121211222211211112122212211112111122122121122222212211212112121111111111111111111111111111111", "positions_angstrom": [[6.169, 8.598, 8.751], [5.995, 8.68, 15.91], [9.814, 3.147, 10.065], [9.405, 10.09, 11.358], [7.304, 5.407, 11.424], [3.147, 6.063, 6.992], [6.362, 9.371, 13.46], [7.966, 6.501, 6.249], [5.362, 8.052, 10.081], [4.872, 7.102, 11.314], [1.957, 10.25, 18.62], [3.481, 0.656, 8.412], [6.67, 3.911, 11.604], [1.668, 5.991, 7.682], [8.438, -0.041, 12.587], [1.436, 3.488, 6.383], [2.277, 9.564, 13.413], [1.696, 0.383, 12.692], [7.749, 8.847, 8.943], [7.961, 2.077, 17.134], [5.05, 1.184, 10.417], [1.734, 7.515, 11.668], [9.06, 3.06, 6.729], [9.16, 4.525, 7.373], [2.323, 1.757, 8.6], [10.154, 4.154, 11.309], [5.813, 3.084, 12.752], [2.068, 6.234, 10.708], [2.502, 4.258, 5.37], [5.231, 5.897, 5.592], [8.527, 7.647, 9.718], [7.518, 6.463, 10.203], [0.892, 1.212, 9.121], [1.892, 6.64, 9.162], [7.213, 0.281, 13.595], [1.109, 3.155, 13.742], [6.396, 6.218, 6.736], [2.634, 8.084, 12.904], [6.425, 4.864, 7.673], [9.197, 1.808, 7.762], [6.105, 6.342, 12.103], [5.918, 7.503, 7.592], [6.14, 3.351, 7.096], [2.119, 2.193, 7.047], [5.834, 2.175, 8.166], [2.967, 2.737, 9.765], [3.899, 4.96, 6.02], [7.642, 0.486, 15.162], [10.445, 3.09, 5.788], [4.702, 3.563, 6.347], [4.171, 8.071, 12.414], [2.737, 0.888, 11.584], [0.987, 5.036, 10.961], [10.43, 3.236, 12.64], [3.695, 6.013, 10.902], [3.755, 1.978, 11.004], [4.304, 2.941, 12.146], [9.093, 0.578, 10.105], [7.493, 2.953, 6.214], [1.87, 2.121, 16.916], [9.316, 8.501, 10.874], [0.372, 10.435, 11.92], [3.796, 9.818, 20.523], [9.209, 6.753, 8.58], [0.376, 6.528, 6.762], [5.028, 0.92, 8.83], [3.253, 4.28, 15.986], [9.854, 1.72, 9.245], [5.696, 10.062, 8.33], [9.309, 6.097, 7.132], [1.32, 4.409, 7.743], [1.873, 3.693, 16.573], [7.297, 9.704, 23.891], [4.847, 7.253, 19.834], [2.043, 1.968, 25.657], [5.547, 3.34, 24.182], [6.845, 0.111, 20.678], [5.704, 3.762, 18.41], [3.799, 5.923, 25.284], [9.088, 0.068, 18.456], [2.047, 3.338, 24.184], [1.035, 6.564, 18.088], [9.046, 8.59, 24.184], [1.868, 3.144, 22.013], [5.55, 4.778, 25.708], [5.631, 9.201, 19.853], [0.317, 7.02, 21.605], [7.295, 7.178, 23.7], [0.299, 5.925, 25.284], [0.294, 7.177, 23.7], [9.047, 7.219, 25.657], [10.551, 6.158, 13.447], [0.287, 1.9, 21.654], [5.549, 10.028, 25.707], [5.077, 5.016, 15.634], [2.385, 7.567, 19.492], [8.306, 8.938, 16.608], [9.016, 3.146, 22.053], [2.044, 7.218, 25.659], [7.435, 8.183, 19.914], [2.046, 8.589, 24.186], [7.299, 5.925, 25.284], [3.792, 7.177, 23.701], [6.469, -0.13, 18.066], [0.297, 0.675, 25.282], [0.297, 9.702, 23.894], [7.391, 1.79, 21.57], [5.742, 2.952, 21.903], [2.106, 8.332, 21.985], [5.647, 3.884, 14.121], [0.293, 1.926, 23.698], [1.476, 4.556, 17.894], [7.238, 5.454, 20.197], [9.083, 4.45, 20.355], [7.219, 6.955, 21.612], [9.047, 10.028, 25.708], [3.79, 1.926, 23.698], [5.615, 4.296, 20.463], [0.299, 4.454, 23.895], [2.048, 10.027, 25.708], [0.325, 5.711, 19.893], [5.544, 1.97, 25.653], [0.19, 8.589, 20.188], [3.799, 6.743, 21.583], [2.05, 4.777, 25.709], [3.797, 0.676, 25.282], [9.044, 1.97, 25.653], [3.797, 4.453, 23.894], [5.545, 7.219, 25.656], [9.047, 3.34, 24.182], [2.423, 7.055, 14.169], [7.298, 0.676, 25.28], [3.796, 9.702, 23.894], [5.594, 8.323, 21.944], [0.763, 3.746, 15.289], [5.546, 8.59, 24.183], [1.915, 4.201, 20.329], [7.292, 1.929, 23.697], [5.506, 5.714, 21.984], [8.866, 9.557, 20.328], [9.048, 4.778, 25.708], [8.949, 8.38, 22.043], [7.298, 4.455, 23.892], [2.086, 4.428, 13.432], [4.096, 7.292, 18.128], [4.56, 8.871, 18.01], [9.176, 0.648, 21.474], [2.841, 2.48, 19.484], [4.268, 1.164, 17.696], [7.01, 4.535, 16.271], [7.872, 0.121, 17.1], [7.398, 3.659, 17.77], [0.136, 3.083, 20.045], [1.259, 5.773, 14.376], [8.01, 7.217, 14.827], [1.351, 0.282, 21.17], [2.682, 7.051, 17.11], [7.584, 2.944, 19.876], [8.883, 5.088, 11.709], [1.554, 1.607, 13.779], [2.069, 9.4, 20.254], [5.186, 6.644, 14.565], [1.968, 5.79, 21.784], [2.786, 1.354, 18.215], [6.452, 1.608, 13.047], [9.524, 7.687, 15.828], [8.847, 4.598, 18.254], [9.124, 5.883, 21.791], [3.762, 5.002, 20.186], [10.402, 8.831, 14.942], [5.177, 6.261, 17.329], [6.318, 7.962, 14.561], [10.001, 7.719, 17.659], [0.333, 6.235, 15.965]]}, "notes_on_the_results": {"note": "This is one small cell. Its step scatters from cell to cell by 0.6 to 1.2 V, depending on the layer, so only the mean of many is a prediction. A state's shares are as the DFT code divides it among the atoms, and another division would give other shares. In 26 of the 107 cells in the mean, cutting 3 bonds or fewer would part the two films. The other 81 have a mean shift of −0.27 ± 0.08 V."}, "run_times": ["melt and quench of 2 cells with the learned potential PET-MAD, 64 runs (174 atoms): 2,150 to 5,982 s each on 4 vCPUs (AMD EPYC, Intel Xeon).", "r²SCAN relaxation, 128 runs (174 atoms): 134 to 1,128 s each on 16 vCPUs (AMD EPYC, Intel Xeon).", "HSE06 single point (174 atoms): 727 s on 16 vCPUs (AMD EPYC)."]}